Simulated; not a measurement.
{"material": "amorphous SiO₂/largely crystalline HfO₂ with an oxide layer of 50% Al and 50% Ca, at 3.6×10¹⁴ cations/cm²", "family": "thinner and thicker dipole layers between amorphous silica and largely crystalline hafnia", "design": {"dopant": "Al", "codopant": "Ca", "share": 50, "cations": 4}, "added_cations_1e14_per_cm2": {"Al": 1.81, "Ca": 1.81}, "method": "Learned potentials made this structure. NEP89 quenched the two films, and PET-MAD relaxed them, and then, with every mass set to 25 u, melted the middle of the stack at 5000 K, held it at 3200 K for 4.5 ps, cooled it to 1400 K in 9 ps and then to 100 K, and relaxed it. r²SCAN at 500 eV (PAW, Γ point, dipole correction) then relaxed it for up to 12 steps, towards 0.12 eV/Å. Atoms tagged 0 stayed where the potentials put them, and those tagged 2 moved as one body. The undoped stacks' and crystalline oxides' values were calculated beforehand in the DFT code, with the same PAW files. A threshold shift is the vacuum step of a blank, which is the same stack with a layer of HfO₂, less this stack's. The blank's layer has as many cations as this one. What HSE06 adds to the blank is taken from a blank with eight. No cell was tested for whether bonds still join the silica to the hafnia.", "check_against_measurements": "At this dose the method failed its check. With La, Al and Y, mean shifts from the blank were 0.165 V off, where predicting no shift gives 0.166, though the three came out in the measured order. From the stack with no layer, which wasn't the check's zero, they were 0.05 V off. The measured values were interpolated or scaled from other doses, and the other elements and quantities are unchecked at this one. Measured with Al alone, in other stacks: +40 mV for each 10¹⁴/cm² (Suarez-Segovia et al., IEEE Electron Device Letters), and +0.12 V for 0.56 nm of its oxide (Zheng et al., IEEE Transactions on Electron Devices, 2022). No measured shift was compared for Ca.", "limits": "There is no silicon channel, gate metal or fixed charge, and the layer was put at the interface by hand. The potentials have no explicit long-range electrostatics. PET-MAD's energies favour large dipoles more than r²SCAN's do, so it probably exaggerates differences between layers. The slab's free faces can set its gap. The melt's height is fixed by an assumed volume for each oxide, which the added thickness mostly repeats.", "note": "This is one small glass. Its step scatters from glass to glass by 0.6 to 1.2 V, depending on the layer, so only the mean of many is a prediction. A state's shares are as the DFT code divides it among the atoms, and another division would give other shares.", "zero_of_the_shifts": "The blank only adds HfO₂ to HfO₂, which should shift nothing, yet its vacuum step lies 0.21 ± 0.05 V from that of the stack with no layer, for an unknown cause. So the zero of these shifts is unsure by about that much, and those from the blank were mostly more negative than the measured ones.", "threshold_shift_of_all_cells_V": {"mean": -0.305, "standard_error": 0.076, "cells": 128, "mean_from_the_stack_with_no_layer": -0.091}, "r2SCAN": {"vacuum_step_hafnia_less_silica_eV": -0.595, "slab_gap_eV": 3.959, "highest_filled_state_shares": {"Si": 0.0, "O": 0.96, "Hf": 0.04, "Al": 0.0, "Ca": 0.0}, "lowest_empty_state_shares": {"Si": 0.0, "O": 0.4, "Hf": 0.6, "Al": 0.0, "Ca": 0.0}, "threshold_shift_V": -1.378, "largest_force_left_eV_per_angstrom": 0.114, "dopants": {"Al": {"effective_coordination_number": 3.96, "oxygen_bond_angstrom": 1.765, "share_of_its_oxygens_on_Si": 0.5, "share_of_its_oxygens_on_Hf": 0.5}, "Ca": {"effective_coordination_number": 4.17, "oxygen_bond_angstrom": 2.321, "share_of_its_oxygens_on_Si": 0.6, "share_of_its_oxygens_on_Hf": 0.5}}, "Si_O_Si_bridges": 43, "oxygens_on_one_Si": 10, "O_O_bonds": 0}, "structure_from_the_learned_potentials": {"cell_angstrom": [10.5, 10.5, 28.0], "elements": "Si O O O O O Si Si Si O O Si O O O O Si O Si O O Si Si O O O Si O O Si O O Si Si O Si O Si O O Si Si Si O O O O O Si O O O O O O O O O Si O O O Si O Si O Si O O O Si O Hf Hf Hf O O O O O O O O O O O O Hf Hf Hf O O Hf Hf Hf O Hf Hf O Hf Hf O O O O O Hf O O O Hf Hf O Hf O O O Hf O Hf O O O O O O O O Hf O O O O O O Hf Hf Hf O Hf O O O O O Al O O O Ca Ca Al O", "tags": "111000101110100101011000000101000111100011001001010100101011011010010101222211222112211111121122212121211122111121112212211112222212212122211122111111111", "positions_angstrom": [[1.104, 2.049, 13.3], [9.009, 5.282, 10.087], [3.855, 0.291, 9.939], [1.648, 9.165, 5.835], [3.771, 7.743, 5.457], [7.476, 1.032, 6.098], [6.198, 0.411, 12.427], [8.667, 5.42, 8.512], [8.414, 5.865, 11.464], [0.815, 0.641, 12.509], [7.825, 4.667, 12.353], [5.131, 8.196, 6.244], [9.67, 9.11, 11.878], [7.151, 5.95, 8.392], [3.136, 3.356, 7.401], [6.2, 9.395, 11.684], [9.757, 3.975, 6.489], [5.284, 4.407, 12.76], [4.71, 3.02, 7.373], [4.709, 3.602, 16.134], [1.876, 4.157, 9.69], [0.182, 9.459, 6.451], [2.316, 7.725, 6.154], [6.136, 0.165, 8.121], [9.752, 8.157, 6.114], [8.655, 4.036, 7.678], [6.038, 0.501, 6.561], [1.495, 9.617, 10.457], [9.465, 2.635, 5.684], [2.533, 3.839, 11.158], [4.958, 1.707, 6.435], [1.26, 6.576, 5.734], [10.224, 6.617, 6.299], [3.135, 9.486, 10.664], [1.996, 2.848, 16.517], [6.712, 4.448, 13.517], [6.619, 5.467, 14.754], [5.891, 5.716, 7.403], [1.317, 1.88, 8.702], [0.708, 3.971, 7.206], [4.632, 1.735, 10.14], [4.218, 5.635, 12.802], [0.189, 0.71, 8.861], [9.818, 6.382, 7.871], [7.617, 8.1, 13.371], [0.458, 9.828, 8.027], [9.933, 0.17, 5.736], [5.996, 1.347, 11.027], [9.016, 1.282, 6.452], [3.61, 2.626, 11.027], [6.062, 6.858, 6.229], [9.95, 0.536, 10.29], [9.345, 1.273, 8.072], [4.539, 5.926, 8.294], [3.584, 8.026, 10.046], [2.402, 7.455, 7.764], [1.443, 3.272, 12.255], [9.585, 5.311, 5.561], [0.285, 10.149, 11.396], [3.281, 5.643, 14.1], [4.741, 8.423, 7.815], [3.26, 9.549, 12.258], [9.232, 8.057, 13.064], [5.104, 2.772, 8.917], [6.445, 7.856, 12.24], [5.697, 9.625, 5.738], [1.774, 3.389, 8.271], [2.438, 1.607, 14.136], [5.662, 4.224, 6.803], [7.113, 3.09, 14.304], [3.788, 7.325, 8.571], [7.236, 6.967, 11.112], [4.462, 4.545, 22.103], [7.962, 9.797, 22.121], [6.212, 1.88, 21.006], [7.962, 0.765, 20.728], [2.682, 7.311, 18.948], [4.483, 1.146, 17.104], [6.214, 8.503, 22.49], [4.463, 3.292, 20.518], [7.966, 8.546, 20.535], [9.365, 9.732, 18.406], [3.039, 9.764, 18.047], [6.21, 5.692, 22.535], [6.209, 0.446, 22.542], [2.92, 9.823, 15.108], [5.903, 4.624, 18.103], [1.07, 9.207, 18.466], [4.846, 10.427, 18.652], [7.935, 8.145, 18.411], [6.135, 7.255, 18.864], [4.462, 0.764, 20.721], [10.158, 6.039, 17.161], [0.958, 2.774, 18.354], [4.462, 9.799, 22.118], [0.962, 0.766, 20.721], [0.962, 4.546, 22.108], [6.87, 4.212, 16.332], [4.464, 8.544, 20.534], [8.453, 1.609, 14.663], [7.961, 4.544, 22.106], [3.216, 5.254, 11.556], [2.712, 0.449, 22.539], [7.728, 2.259, 16.555], [6.113, 1.68, 18.912], [1.183, 5.728, 15.874], [2.714, 7.135, 21.015], [9.709, 3.253, 22.481], [9.639, 1.948, 18.859], [0.623, 8.318, 16.767], [4.316, 6.326, 18.326], [2.612, 0.837, 16.421], [9.715, 8.505, 22.491], [8.165, 0.88, 17.988], [0.346, 4.567, 18.205], [7.666, 0.686, 13.042], [7.963, 6.02, 20.723], [9.711, 1.883, 21.01], [6.682, 9.82, 18.078], [9.714, 7.136, 21.016], [2.714, 5.693, 22.536], [8.61, 4.979, 16.677], [8.847, 0.066, 15.946], [9.692, 7.147, 18.9], [2.83, 2.017, 18.946], [2.713, 3.253, 22.473], [0.958, 3.293, 20.524], [9.713, 0.448, 22.543], [2.712, 1.882, 21.004], [7.962, 3.293, 20.521], [3.226, 4.61, 18.12], [9.712, 5.693, 22.536], [0.964, 6.018, 20.722], [0.968, 0.566, 17.499], [0.962, 8.543, 20.534], [2.958, 4.72, 15.968], [0.962, 9.8, 22.117], [6.213, 7.135, 21.014], [6.211, 3.251, 22.475], [4.566, 3.077, 18.14], [3.867, 6.544, 16.463], [8.534, 7.708, 16.581], [4.464, 6.018, 20.717], [2.712, 8.505, 22.488], [5.076, 7.062, 12.631], [3.398, 0.122, 13.625], [5.052, 0.635, 13.487], [10.105, 8.432, 14.343], [10.251, 2.291, 14.155], [2.235, 7.645, 15.151], [7.534, 0.161, 9.635], [9.605, 8.946, 15.969], [9.541, 6.615, 12.367]]}, "structure_after_r2SCAN": {"cell_angstrom": [10.5, 10.5, 28.0], "elements": "Si O O O O O Si Si Si O O Si O O O O Si O Si O O Si Si O O O Si O O Si O O Si Si O Si O Si O O Si Si Si O O O O O Si O O O O O O O O O Si O O O Si O Si O Si O O O Si O Hf Hf Hf O O O O O O O O O O O O Hf Hf Hf O O Hf Hf Hf O Hf Hf O Hf Hf O O O O O Hf O O O Hf Hf O Hf O O O Hf O Hf O O O O O O O O Hf O O O O O O Hf Hf Hf O Hf O O O O O Al O O O Ca Ca Al O", "tags": "111000101110100101011000000101000111100011001001010100101011011010010101222211222112211111121122212121211122111121112212211112222212212122211122111111111", "positions_angstrom": [[1.285, 2.092, 13.279], [9.119, 5.253, 10.043], [3.982, 0.268, 9.955], [1.648, 9.165, 5.835], [3.771, 7.743, 5.457], [7.476, 1.032, 6.098], [6.429, 0.429, 12.394], [8.667, 5.42, 8.512], [8.633, 5.851, 11.456], [0.864, 0.722, 12.477], [8.094, 4.623, 12.32], [5.131, 8.196, 6.244], [9.831, 9.086, 11.856], [7.151, 5.95, 8.392], [3.136, 3.356, 7.401], [6.446, 9.394, 11.668], [9.757, 3.975, 6.489], [5.571, 4.403, 12.712], [4.71, 3.02, 7.373], [5.135, 3.649, 16.114], [1.993, 4.141, 9.691], [0.182, 9.459, 6.451], [2.316, 7.725, 6.154], [6.136, 0.165, 8.121], [9.752, 8.157, 6.114], [8.655, 4.036, 7.678], [6.038, 0.501, 6.561], [1.59, 9.715, 10.432], [9.465, 2.635, 5.684], [2.699, 3.837, 11.148], [4.958, 1.707, 6.435], [1.26, 6.576, 5.734], [10.224, 6.617, 6.299], [3.214, 9.499, 10.675], [2.453, 2.886, 16.511], [6.99, 4.436, 13.491], [6.953, 5.504, 14.682], [5.891, 5.716, 7.403], [1.317, 1.88, 8.702], [0.708, 3.971, 7.206], [4.753, 1.711, 10.147], [4.489, 5.612, 12.758], [0.189, 0.71, 8.861], [9.818, 6.382, 7.871], [7.851, 8.079, 13.376], [0.458, 9.828, 8.027], [9.933, 0.17, 5.736], [6.162, 1.327, 10.972], [9.016, 1.282, 6.452], [3.742, 2.588, 11.062], [6.062, 6.858, 6.229], [9.961, 0.519, 10.285], [9.345, 1.273, 8.072], [4.539, 5.926, 8.294], [3.601, 8.025, 10.043], [2.402, 7.455, 7.764], [1.596, 3.327, 12.245], [9.585, 5.311, 5.561], [0.368, 10.196, 11.387], [3.617, 5.631, 14.09], [4.741, 8.423, 7.815], [3.353, 9.544, 12.27], [9.467, 8.03, 13.058], [5.104, 2.772, 8.917], [6.689, 7.855, 12.241], [5.697, 9.625, 5.738], [1.774, 3.389, 8.271], [2.637, 1.612, 14.041], [5.662, 4.224, 6.803], [7.393, 3.097, 14.299], [3.788, 7.325, 8.571], [7.467, 6.966, 11.108], [4.943, 4.638, 22.083], [8.443, 9.89, 22.101], [6.693, 1.973, 20.986], [8.443, 0.858, 20.708], [3.169, 7.372, 18.922], [4.949, 1.185, 17.092], [6.694, 8.596, 22.47], [4.944, 3.384, 20.498], [8.447, 8.639, 20.515], [9.799, 9.818, 18.39], [3.466, 9.844, 18.044], [6.691, 5.785, 22.515], [6.69, 0.539, 22.522], [3.294, 9.886, 15.125], [6.37, 4.678, 18.063], [1.451, 9.265, 18.443], [5.275, 10.487, 18.664], [8.38, 8.232, 18.405], [6.598, 7.318, 18.844], [4.943, 0.857, 20.701], [10.58, 6.096, 17.125], [1.404, 2.844, 18.355], [4.942, 9.892, 22.098], [1.442, 0.858, 20.701], [1.443, 4.639, 22.088], [7.299, 4.286, 16.28], [4.945, 8.637, 20.514], [8.727, 1.612, 14.665], [8.441, 4.637, 22.086], [3.456, 5.221, 11.536], [3.193, 0.542, 22.519], [8.138, 2.321, 16.541], [6.581, 1.754, 18.895], [1.632, 5.816, 15.902], [3.194, 7.227, 20.995], [10.189, 3.346, 22.461], [10.083, 2.03, 18.837], [1.042, 8.414, 16.704], [4.782, 6.373, 18.308], [3.05, 0.871, 16.472], [10.196, 8.598, 22.471], [8.589, 0.971, 18.004], [0.738, 4.61, 18.167], [7.886, 0.715, 13.017], [8.444, 6.113, 20.703], [10.192, 1.976, 20.99], [7.122, 9.892, 18.102], [10.194, 7.229, 20.996], [3.195, 5.786, 22.516], [9.05, 5.053, 16.54], [9.218, 0.093, 15.924], [10.194, 7.262, 18.867], [3.312, 2.062, 18.919], [3.194, 3.346, 22.453], [1.438, 3.385, 20.504], [10.194, 0.541, 22.522], [3.193, 1.975, 20.984], [8.442, 3.386, 20.501], [3.68, 4.656, 18.121], [10.193, 5.786, 22.516], [1.444, 6.11, 20.702], [1.394, 0.637, 17.528], [1.443, 8.636, 20.514], [3.382, 4.754, 15.989], [1.443, 9.892, 22.097], [6.694, 7.228, 20.994], [6.692, 3.344, 22.455], [5.033, 3.122, 18.118], [4.339, 6.579, 16.441], [8.952, 7.755, 16.584], [4.944, 6.111, 20.697], [3.193, 8.598, 22.468], [5.305, 7.067, 12.58], [3.611, 0.154, 13.595], [5.256, 0.647, 13.415], [10.384, 8.425, 14.294], [10.484, 2.375, 14.196], [2.718, 7.687, 15.18], [7.576, -0.006, 9.613], [10.0, 8.987, 15.925], [9.777, 6.597, 12.336]]}, "run_times": ["melt and quench of 2 cells with the learned potential PET-MAD, 64 runs (153 atoms): 3,004 to 7,152 s each on 4 vCPUs (AMD EPYC).", "r²SCAN relaxation, 128 runs (153 atoms): 80 to 699 s each on 16 vCPUs (AMD EPYC, Intel Xeon).", "HSE06 single point, 4 runs (153 atoms): 375 to 753 s each on 16 vCPUs (AMD EPYC, Intel Xeon)."]}